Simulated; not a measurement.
{"formula": "CaLa2Ta2N6", "space_group": "I4/mmm", "property": "Seebeck coefficient against doping and temperature", "of": {"carriers": "electrons"}, "method": {"name": "Boltzmann equation at a constant relaxation time, on r²SCAN's bands with spin–orbit coupling", "program": "The DFT code and BoltzTraP2 26.3.1", "known_error": "In our tests on 18 doped crystals with gaps under 1 eV in r²SCAN, it missed 76 measured coefficients by 24 μV/K in the median, and nine in ten by under 100. Our checks add no k-points between the lines that a note describes, so a value can occasionally be off by several times what they show, above all where many bands cross near an edge, as in a supercell."}, "notes": ["The undoped values hang on the gap, and the coefficient above all on the assumption that electrons and holes have the same relaxation time. At 300 K they hold only for a perfect crystal, since a real one's defects can outnumber so few carriers.", "Each mass is that of one parabolic band with as many electrons and the same conductivity or Seebeck coefficient. Those are of the electrons alone, and count the undoped crystal's own among them.", "While one sign of carrier conducts, the coefficient depends on how the relaxation time changes with energy, and not on its length. The second set of values has scattering in proportion to the density of states, which in doped crystals missed measurements by more, nearly always falling short, and sometimes had the wrong sign.", "The highest power factor is sought among the dopings of 10¹⁷ to 10²¹ per cm³ that give the coefficient the carriers' own sign, and leave the Fermi level within 0.5 eV of the gap.", "Doping only moves the Fermi level in the static crystal's bands, which is crude at 10²¹ per cm³. Phonon drag and polarons are left out, and whether the crystal can be so doped or so heated isn't calculated."], "caution": "Some of these results are doubtful; see the notes after them.", "structure": {"cell": {"a": 4.051, "c": 19.847}, "sites": [["Ca", "2a", 0, 0, 0], ["La", "4e", 0, 0, 0.1781], ["Ta", "4e", 0, 0, 0.4007], ["N", "4e", 0, 0, 0.3041], ["N", "8g", 0, 0.5, 0.0839]], "relaxed_in": "r²SCAN", "starting_structure": "a calculated one, made by putting other elements into a structure from the Materials Project or the Crystallography Open Database and relaxing it with the learned potential PET-OMat"}, "values": {"net_doping_per_cm3": [1e+18, 1e+19, 1e+20, 1e+21], "seebeck_coefficient_microvolt_per_K": {"300 K": [-410, -220, -77, -28], "600 K": [-216, -276, -144, -52], "900 K": [-149, -189, -191, -74]}, "seebeck_coefficient_with_scattering_by_density_of_states_microvolt_per_K": {"300 K": [-383, -192, -33, -17], "600 K": [-264, -236, -75, -11], "900 K": [-175, -183, -112, -14]}, "seebeck_coefficient_by_axis_microvolt_per_K": {"a": {"300 K": [-410, -220, -77, -27], "600 K": [-216, -275, -143, -51], "900 K": [-148, -188, -190, -73]}, "c": {"300 K": [-303, -105, -143, -86], "600 K": [-508, -458, -406, -133], "900 K": [-558, -542, -418, null]}}, "conductivity_over_relaxation_time_1e18_per_ohm_m_s": {"300 K": [0.12, 1.2, 11, 53], "600 K": [0.57, 1.2, 9.5, 51], "900 K": [2.1, 2.4, 8.3, 49]}, "conductivity_over_relaxation_time_by_axis_1e18_per_ohm_m_s": {"a": {"300 K": [0.18, 1.8, 16, 78], "600 K": [0.85, 1.8, 14, 76], "900 K": [3.1, 3.6, 12, 72]}, "c": {"300 K": [0.00041, 0.0027, 0.0088, 1.6], "600 K": [0.0011, 0.0027, 0.031, 1.8], "900 K": [0.011, 0.014, 0.075, 1.9]}}, "undoped_seebeck_coefficient_microvolt_per_K": {"300 K": -318, "600 K": -189, "900 K": -144}, "undoped_seebeck_coefficient_with_scattering_by_density_of_states_microvolt_per_K": {"300 K": -489, "600 K": -258, "900 K": -174}, "undoped_seebeck_coefficient_by_axis_microvolt_per_K": {"a": {"300 K": -318, "600 K": -189, "900 K": -143}, "c": {"300 K": -503, "600 K": -516, "900 K": -560}}, "undoped_conductivity_over_relaxation_time_1e18_per_ohm_m_s": {"300 K": 0.015, "600 K": 0.53, "900 K": 2.1}, "undoped_conductivity_over_relaxation_time_by_axis_1e18_per_ohm_m_s": {"a": {"300 K": 0.022, "600 K": 0.79, "900 K": 3.1}, "c": {"300 K": 4.1e-05, "600 K": 0.00096, "900 K": 0.01}}, "undoped_carriers_of_each_sign_per_cm3": {"300 K": 9.7e+16, "600 K": 3.8e+18, "900 K": 1.7e+19}, "fermi_level_above_the_conduction_band_bottom_eV": {"300 K": [-0.06, 0.0, 0.13, 0.38], "600 K": [-0.1, -0.05, 0.1, 0.37], "900 K": [-0.1, -0.08, 0.06, 0.36]}, "conductivity_mass_in_electron_masses": {"300 K": [0.24, 0.24, 0.27, 0.54], "600 K": [0.27, 0.27, 0.3, 0.55], "900 K": [0.32, 0.32, 0.35, 0.58]}, "seebeck_mass_in_electron_masses": {"300 K": [0.54, 0.53, 0.58, 0.92], "600 K": [0.56, 0.57, 0.62, 0.88], "900 K": [0.64, 0.65, 0.69, 0.85]}, "highest_power_factor_over_relaxation_time_1e10_W_per_m_K2_s": {"300 K": 6.4, "600 K": 20, "900 K": 35}, "doping_at_that_power_factor_per_cm3": {"300 K": 2e+19, "600 K": 2e+20, "900 K": 3e+20}, "seebeck_coefficient_at_that_power_factor_microvolt_per_K": {"300 K": -152, "600 K": -116, "900 K": -133}, "gap_of_these_bands_eV": 0.29}, "ground_state": {"method": "r²SCAN", "program": "dft", "energy_above_hull_meV_per_atom": 14, "magnetic_order": "none"}, "notes_on_the_results": {"notes": ["The undoped crystal's own electrons and holes change the coefficient by 10 μV/K or more up to 10¹⁹ per cm³ at 600 K and up to 10¹⁹ at 900 K, and the second set's often at heavier doping and lower temperature too. Those values hang on the gap, and on giving electrons and holes the same relaxation time. r²SCAN usually makes a gap too narrow. HSE06 gives these bands a gap of 0.78 eV.", "The bands have a gap of 0.29 eV, against a gap of 0.29 eV without spin–orbit coupling. r²SCAN puts empty f bands too low and filled ones too high, so these results would be unreliable if the narrow f bands of La lay near a band edge, which this calculation doesn't tell.", "Within 0.3 eV of their bottom, the conduction bands have minima at Γ (one valley), at the zone-boundary point k = (0, 0, 1) (one valley, 0.11 eV higher) and at the zone-boundary point k = (0.5, 0.5, 0) (one valley, 0.26 eV higher). Here k is in the reciprocal axes of the conventional cell. Valleys with a barrier of under 15 meV between them count as one. Where two bands cross, the interpolation can make the crossing look like a valley.", "The sums count the calculated bands' states within 1.2 eV of the band edges, with BoltzTraP2's limit on the Fermi function's argument (fd._FD_XMAX) set to 60. For the second set, our script finds the mean squared velocity at each energy in bins of 0.005 meV, on up to eight randomly shifted k-meshes.", "BoltzTraP2 interpolated the bands from 207 k-points that symmetry leaves distinct, and misses further points near the edges by about 1 meV. The crystal's lattice planes lie up to 9.9 Å apart, so each k-point near a band edge was put on a line of 12 across the zone, at right angles to those planes. As a check, the sums were repeated with lines of half as many, and with a Fourier series that is smoother from one line to the next, and on a coarser mesh of the interpolated bands, each time with other random shifts. That changes the given tables of Seebeck coefficients and conductivities by 5% or less, with a coefficient's size taken as at least 86 μV/K and at most 500. Any that it changes by over 5%, or doesn't give, is null, as is an axis's coefficient wherever its conductivity is. So is any mass or power factor that rests on one, or itself changes by over 10%, or whose best doping isn't settled.", "The values without an axis are for grains of all orientations side by side. It can conduct under 5% as well along c as it does at best, so the coefficient there is of little use, and a few carriers of the other sign can set it.", "The remaining notes are on the crystal's structure and ground state.", "In r²SCAN, a gap as narrow as this crystal's is often half the real one, or less."]}, "run_times": {"this_property": ["r²SCAN+SOC single point with band energies, 4 runs (11 atoms, 100 k-points): from 6 s (bands at 25 k-points) to 14 s (bands at 54 k-points) on 16 vCPUs (AMD EPYC), summing to 41 s.", "r²SCAN+SOC single point with band energies (11 atoms, 100 k-points, bands at 68 k-points): 2.0 min on 4 vCPUs (Intel Xeon).", "BoltzTraP2, band interpolation and Boltzmann transport, 4 runs (11 atoms, 7 bands): from 17 s to 40 s (both of those: 207 irreducible k-points) on 4 vCPUs (Intel Xeon), summing to 99 s.", "BoltzTraP2, band interpolation and search for valleys (11 atoms, 7 bands, 145 irreducible k-points): 7 s on 4 vCPUs (AMD EPYC).", "Together these used 26 vCPU-minutes."]}}